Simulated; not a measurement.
{"formula": "MgAl2O4", "space_group": "Pnma", "property": "point defect", "of": {"defect": "Si on Al's site", "site": ["Al", "4c", 0.0868, 0.25, 0.8967]}, "method": {"name": "DD-RSH-CAM supercell at one k-point, with the atoms held where r²SCAN left them after a search in PBEsol, and corrected for its size", "program": "VASP 6.6.1, with our DFT code for the band gap and the permittivities, and pydefect 0.10.1 for the correction", "known_error": "Seventeen donors' levels were 0.19 eV from measured ones on average, but the six deeper than 0.1 eV were 0.4 off and the worst 1.7."}, "notes": ["Charges from +1 to −1 were calculated, in a supercell of 112 atoms whose images lie 10.3 Å apart. There, at one mean-value k-point, away from Γ, VASP relaxed twelve defect structures with PBEsol, and then, with r²SCAN, the best at each charge that the defect held. A relaxation stops, often at its first step in the second functional, once it is predicted to gain under 4 meV more in the first or 8 meV in the second, and that gain is counted. One that runs out of steps may have up to 50 meV left. The size correction (after Kumagai and Oba) uses a static permittivity of 12 to 20 by axis. Of two sites it is on the one that is lowest at a charge of +1, by 0.15 eV in PBEsol. Its other charges were started only there, and on another site its levels may differ.", "VASP then ran DD-RSH-CAM on four of the defect's structures and on the perfect cell, with the atoms held. Those are the states that were stable in r²SCAN or might become so, and the hybrid hasn't tested any other charge. The valence-band top is the perfect cell's highest level, moved by r²SCAN's step from its k-point to the true top, and the gap of 9.1 eV is DD-RSH-CAM's by our DFT code. DD-RSH-CAM's share of exact exchange falls from 100% at short range to 32% at long range, which is the inverse of the crystal's electronic permittivity, and is half way between at 0.3 Å.", "Only the nearest neighbours are listed, so longer bonds may be left out.", "In our tests on nine oxides of Zn, Cd or main-group metals, DD-RSH-CAM's gap was always wider than the measured one, by 0.7 eV on average. So this gap may be too wide, and levels may lie nearer one edge or both than is given.", "The remaining notes are on the crystal's structure and ground state.", "The measured crystal that matches it was made under high pressure, and may be only metastable at normal pressure.", "A real form can lie above another if it is made at high pressure or temperature. DFT can also misrank two forms, as r²SCAN puts rutile above anatase, and hcp Co above bcc.", "The gap in r²SCAN is typically 20 to 30% too narrow, by our tests."], "caution": "Some of these results are doubtful; see the notes after them.", "values": {"host_band_gap_eV": 9.07, "stable_charges": [1, -1], "transition_levels": [{"charges": "+1/-1", "above_valence_band_eV": 7.62, "below_conduction_band_eV": 1.45}]}, "structure": {"cell": {"a": 8.661, "b": 2.784, "c": 9.932}, "sites": [["Mg", "4c", 0.2451, 0.25, 0.1524], ["Al", "4c", 0.0585, 0.25, 0.3834], ["Al", "4c", 0.0868, 0.25, 0.8967], ["O", "4c", 0.0883, 0.25, 0.5706], ["O", "4c", 0.2992, 0.25, 0.8315], ["O", "4c", 0.3799, 0.25, 0.5292], ["O", "4c", 0.4638, 0.25, 0.2838]], "relaxed_in": "r²SCAN", "starting_structure": "a measured one from the Crystallography Open Database"}, "ground_state": {"method": "r²SCAN", "program": "our DFT code", "energy_above_hull_meV_per_atom": 90, "magnetic_order": "none"}, "notes_on_the_results": {"notes": ["As the Fermi level rises through the gap, the defect's charge goes from +1 to −1. (+1/−1) lies 7.62 eV above the valence-band top and 1.45 eV below the conduction-band bottom. It takes more than one electron at once (negative U), and there the charge 0 lies 0.62 eV higher.", "Counting from the valence-band top, the study from r²SCAN's energies, in HSE06's gap of 7.1 eV, has (+1/0) at 5.97 eV; (0/−1) unsettled at 7.02 eV. That puts (+1/0) 1.17 eV below HSE06's conduction-band bottom. That study's energy at a charge of 0 isn't plain r²SCAN's, whose self-interaction tends to spread a carrier. The trapped electron's energy is taken from its orbital, as calculated in the same structure without that carrier. Not all of that study's levels are settled.", "At a charge of +1, it has 6 O at 1.76 to 1.87 Å, where Al had 6 O at 1.84 to 1.95 Å. At a charge of −1, it has 3 O at 1.74 to 1.89 Å, where Al had 6 O at 1.84 to 1.95 Å (of which 3 O are now 2.37 to 2.45 Å away).", "At a charge of −1, DD-RSH-CAM leaves a force of 0.9 eV/Å, net of any in the perfect cell, on an atom, so that state might gain up to some tenths of an eV by relaxing. With self-interaction taken out, the study in r²SCAN traps an electron 1.17 eV from the conduction-band bottom, at a charge of 0. Methods can differ by half an eV or more on such a carrier, even on one structure.", "The remaining notes are on the crystal's structure and ground state.", "The crystal lies 90 meV per atom above another structure of this formula, a measured one (COD 9005807) in space group Fd-3m."]}, "run_times": {"this_property": ["Our DFT code, r²SCAN DFPT permittivity and Born charges with their ground state (28 atoms, 40 k-points, further k-points of its own for the field's response): 14 s on 16 vCPUs (AMD EPYC).", "Our DFT code, RPA@r²SCAN dielectric matrix at one q-point with its ground state (28 atoms, 3 k-points, 999 empty bands, 150 eV screening cutoff): 22 s on 16 vCPUs (AMD EPYC).", "Our DFT code, DD-RSH-CAM single point (28 atoms, 24 k-points): 47 s on 16 vCPUs (AMD EPYC).", "Our DFT code, r²SCAN single point (28 atoms, 40 k-points): 9 s on 4 vCPUs (AMD EPYC).", "Our DFT code, HSE06 single point (28 atoms, 24 k-points): 32 s on 16 vCPUs (AMD EPYC).", "Our DFT code, r²SCAN single point with band energies (28 atoms, 108 k-points, bands at 4 k-points): 39 s on 4 vCPUs (Intel Xeon).", "Our DFT code, r²SCAN DFPT Γ-point phonons, permittivity and Born charges with their ground state (28 atoms, 40 k-points, further k-points of its own for the field's response): 45 s on 16 vCPUs (AMD EPYC).", "pydefect, finite-size charge corrections, 17 runs: 2 to 3 s each on 4 vCPUs, summing to 36 s.", "Its runs, timed or not, include those on the perfect crystal, and the semilocal search for the defect's structures."]}}